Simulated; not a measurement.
{"material": "amorphous Al₄₇La₂₈Zr₁₉Hf₆ oxynitride with 39% N", "family": "amorphous high-κ oxides", "design": {"base": "Al", "second": "Zr", "second_percent": 19, "third": "Hf", "third_percent": 6, "fourth": "La", "fourth_percent": 28, "nitrogen": 39}, "nominal_atomic_percent": {"Al": 19.92, "Hf": 2.54, "La": 11.87, "N": 22.47, "O": 35.15, "Zr": 8.05}, "method": "One cell of this glass, which learned potentials quenched from the melt and DFT then relaxed. One cell's values scatter about the glass's. Springs kept the hot anions from pairing. So fast a quench leaves more disorder than a real glass has, and the composition may really crystallise or unmix. VASP then calculated the cells in r²SCAN+rVV10 at one k-point, without spin. A cell counts as relaxed if no force is over 0.15 eV/Å. A learned potential proposes how the ions follow a strain or a field, and directions in which it slides are pinned. That can leave one cell's modulus a fifth too high. The moduli are Voigt's averages, an upper bound. Neighbours are counted within 1.32 times the cation's usual distance to its three nearest anions, and their means are over the cations. The mean bond length averages each kind of bond's median. The formation energy is from the elements' crystals and molecules, whose runs had their own cutoff and k-meshes, with no correction. The electrons' responses are plain r²SCAN's. The spectrum is of independent electrons on a finer mesh, with the empty bands raised by HSE06's shift. Tauc's line is fitted where α is 30,000 to 200,000 per cm, and no gap is given where it ends well below the cells' lowest transitions. The index is at 633 nm, from ε∞ in a finite field, with that spectrum's dispersion.", "check_against_measurements": {"summary": "Against measurements on dense films and bulk glasses of oxides and oxynitrides, this method's mean error, and its root-mean-square error in a change, were: density 1% low and 5% (45 cases); Young's modulus 18% low and 21% (29 cases); index 1% high and 3% (34 cases); dielectric constant κ 3% low and 37% (76 cases); Tauc gap 13% low and 23% (31 cases, and 1 with no value). Over amorphous materials of all sorts, they were 1% high and 2% for 50 bond lengths, and 1% high and 13% for 53 coordination numbers. No formation energy or thermal conductivity was compared.", "properties": {"density": {"bar": "met", "least_change_taken_as_resolved": "12%"}, "Young's modulus": {"bar": "missed, with an error in a change of 21% (23% among films), against a bar of 11% and 64% for predicting no change", "least_change_taken_as_resolved": "26%"}, "refractive index": {"bar": "missed, with an error in a change of 4.1% among films, against a bar of 3.5% and 19% for predicting no change", "least_change_taken_as_resolved": "7%"}, "dielectric constant κ": {"bar": "missed, with an error in a change of 37% (45% among films), against a bar of 15% and 90% for predicting no change", "least_change_taken_as_resolved": "57%"}, "Tauc gap": {"bar": "missed, with an error in a change of 23%, against a bar of 9% and 39% for predicting no change", "least_change_taken_as_resolved": "26%"}, "mean bond length": {"bar": "missed, with an error in a change of 2.7% among films, against a bar of 2% and 22% for predicting no change", "least_change_taken_as_resolved": "4%"}, "mean coordination number": {"bar": "missed, with an error in a change of 13% (15% among films), against a bar of 10% and 69% for predicting no change", "least_change_taken_as_resolved": "17%"}}}, "atoms_in_the_cell": {"Al": 20, "Hf": 2, "La": 12, "N": 22, "O": 35, "Zr": 8}, "density_g_per_cm3": 5.195, "youngs_modulus_gpa": 124.412, "mean_coordination": 5.214, "mean_bond_length_angstrom": 2.158, "formation_energy_ev_per_atom": -2.686, "bulk_modulus_gpa": 104.985, "shear_modulus_gpa": 47.759, "failures": [], "structure_from_the_learned_potential": {"cubic_cell_side_angstrom": 11.005, "positions_angstrom": {"Al": [[10.068, 1.591, 7.38], [2.555, 10.075, 5.002], [10.959, 1.524, 10.241], [10.617, 9.582, 5.758], [5.233, 6.621, 2.618], [5.457, 4.058, 8.947], [5.258, 9.36, 3.401], [8.181, 6.881, 9.465], [4.952, 1.001, 4.885], [4.91, 10.104, 11.001], [10.962, 7.102, 1.41], [1.713, 7.998, 6.889], [8.514, 9.961, 8.194], [10.278, 7.367, 4.067], [7.148, 1.962, 7.23], [4.159, 6.383, 7.377], [6.858, 1.457, 9.77], [3.771, 7.494, 5.07], [8.643, 3.842, 8.715], [1.851, 6.568, 9.538]], "Hf": [[5.457, 7.053, 10.233], [1.494, 0.111, 7.557]], "La": [[10.45, 6.233, 7.38], [0.016, 10.482, 2.566], [5.205, 4.123, 4.599], [8.064, 0.009, 4.994], [3.662, 4.525, 0.649], [1.549, 5.275, 4.3], [2.559, 3.464, 7.666], [7.992, 8.874, 1.748], [7.218, 7.214, 5.894], [2.624, 8.444, 1.567], [8.045, 5.225, 1.457], [5.096, 9.845, 7.456]], "N": [[2.62, 6.487, 6.322], [1.135, 6.162, 0.195], [10.064, 10.601, 7.261], [5.524, 10.286, 1.743], [2.69, 9.53, 6.79], [9.123, 5.325, 9.777], [3.475, 8.944, 3.874], [4.395, 7.08, 1.013], [0.176, 7.885, 5.864], [9.333, 6.968, 2.314], [1.42, 2.747, 10.711], [0.116, 8.837, 0.732], [0.833, 1.938, 6.844], [9.888, 2.497, 9.076], [6.384, 7.885, 3.339], [6.94, 3.022, 8.723], [10.097, 3.803, 1.214], [0.809, 10.729, 4.961], [5.068, 7.657, 6.387], [8.667, 2.03, 6.184], [10.552, 1.108, 1.011], [0.936, 0.107, 9.545]], "O": [[7.245, 1.923, 0.476], [5.404, 1.967, 3.508], [7.239, 4.945, 5.078], [8.611, 0.215, 2.732], [2.228, 4.165, 2.417], [9.449, 9.066, 4.35], [4.001, 6.162, 3.892], [8.967, 4.544, 7.095], [5.326, 0.708, 10.326], [0.056, 3.165, 4.093], [9.23, 8.05, 8.615], [5.695, 5.034, 10.397], [7.27, 0.458, 8.32], [7.463, 9.4, 6.816], [0.842, 7.302, 3.023], [3.988, 3.214, 9.553], [1.106, 7.923, 8.651], [5.343, 9.041, 9.698], [1.152, 5.137, 8.687], [8.242, 3.159, 3.252], [5.763, 10.464, 4.729], [3.186, 1.014, 8.258], [5.758, 1.768, 6.207], [3.619, 6.616, 9.128], [6.716, 6.765, 8.487], [3.864, 2.117, 1.042], [4.788, 4.719, 7.411], [3.293, 0.697, 5.118], [8.929, 10.171, 9.964], [3.172, 10.329, 0.116], [1.611, 1.175, 2.824], [10.056, 5.714, 4.861], [2.802, 3.423, 5.282], [5.76, 4.928, 2.357], [7.39, 7.31, 0.034]], "Zr": [[10.939, 4.493, 10.436], [1.449, 1.838, 4.832], [2.967, 1.263, 10.277], [8.889, 2.02, 1.691], [8.985, 3.878, 5.034], [10.768, 9.37, 9.839], [0.903, 2.752, 1.791], [5.54, 1.332, 1.614]]}}, "structure_relaxed_by_dft": {"cubic_cell_side_angstrom": 10.997, "positions_angstrom": {"Al": [[10.061, 1.591, 7.386], [2.546, 10.058, 5.0], [10.964, 1.529, 10.23], [10.609, 9.583, 5.766], [5.219, 6.605, 2.608], [5.458, 4.055, 8.934], [5.252, 9.351, 3.386], [8.18, 6.879, 9.477], [4.939, 0.985, 4.883], [4.924, 10.108, 10.989], [10.966, 7.098, 1.408], [1.706, 7.984, 6.88], [8.495, 9.957, 8.193], [10.278, 7.371, 4.078], [7.148, 1.969, 7.217], [4.135, 6.374, 7.377], [6.866, 1.468, 9.757], [3.774, 7.481, 5.066], [8.639, 3.844, 8.718], [1.837, 6.569, 9.532]], "Hf": [[5.446, 7.052, 10.22], [1.513, 0.122, 7.539]], "La": [[10.439, 6.225, 7.378], [0.022, 10.465, 2.562], [5.192, 4.1, 4.578], [8.048, 0.004, 5.0], [3.644, 4.532, 0.625], [1.556, 5.289, 4.282], [2.554, 3.479, 7.661], [7.988, 8.855, 1.764], [7.203, 7.158, 5.999], [2.628, 8.458, 1.563], [8.034, 5.215, 1.477], [5.071, 9.874, 7.448]], "N": [[2.605, 6.469, 6.312], [1.139, 6.159, 0.202], [10.049, 10.599, 7.264], [5.527, 10.291, 1.743], [2.678, 9.507, 6.783], [9.118, 5.323, 9.784], [3.467, 8.929, 3.87], [4.387, 7.084, 1.003], [0.17, 7.878, 5.857], [9.346, 6.963, 2.32], [1.43, 2.762, 10.686], [0.117, 8.829, 0.72], [0.828, 1.964, 6.843], [9.874, 2.493, 9.082], [6.368, 7.873, 3.311], [6.943, 3.027, 8.71], [10.098, 3.802, 1.223], [0.809, 10.728, 4.975], [5.048, 7.653, 6.399], [8.673, 2.026, 6.174], [10.561, 1.101, 1.005], [0.948, 0.119, 9.527]], "O": [[7.261, 1.949, 0.459], [5.352, 1.952, 3.502], [7.232, 4.923, 5.068], [8.603, 0.225, 2.74], [2.233, 4.173, 2.404], [9.458, 9.074, 4.342], [4.001, 6.15, 3.889], [8.954, 4.549, 7.091], [5.339, 0.717, 10.322], [0.052, 3.148, 4.063], [9.211, 8.041, 8.596], [5.696, 5.034, 10.38], [7.272, 0.466, 8.312], [7.438, 9.391, 6.828], [0.845, 7.318, 3.025], [3.997, 3.198, 9.528], [1.09, 7.919, 8.646], [5.324, 9.037, 9.68], [1.151, 5.134, 8.681], [8.216, 3.159, 3.239], [5.747, 10.442, 4.726], [3.21, 0.988, 8.237], [5.761, 1.752, 6.195], [3.605, 6.6, 9.129], [6.723, 6.75, 8.492], [3.86, 2.113, 1.039], [4.793, 4.723, 7.401], [3.283, 0.683, 5.166], [8.895, 10.142, 9.972], [3.182, 10.329, 0.1], [1.63, 1.169, 2.827], [10.061, 5.703, 4.859], [2.803, 3.421, 5.268], [5.728, 4.908, 2.332], [7.379, 7.308, 0.037]], "Zr": [[10.936, 4.49, 10.448], [1.455, 1.843, 4.828], [2.978, 1.263, 10.259], [8.895, 2.007, 1.682], [8.986, 3.865, 5.018], [10.756, 9.375, 9.826], [0.92, 2.744, 1.788], [5.55, 1.353, 1.609]]}}, "run_times": ["melt and quench on the learned potential PET-MAD-S 1.6 (with VASP's single points, to correct its pressure), 6 runs (97 to 99 atoms): 6,100 to 9,700 s each on 4 vCPUs (AMD EPYC).", "r²SCAN+rVV10 relaxation in VASP, 6 runs (97 to 99 atoms): 439 to 1,741 s each on 16 vCPUs (AMD EPYC, Intel Xeon).", "r²SCAN response to a field in VASP, 4 runs (97 to 99 atoms): 1,898 to 3,026 s each on 16 vCPUs (AMD EPYC, Intel Xeon).", "r²SCAN+rVV10 force constants in VASP, 4 runs (97 to 99 atoms): 547 to 965 s each on 16 vCPUs (AMD EPYC, Intel Xeon).", "r²SCAN+rVV10 elastic constants in VASP, 6 runs (97 to 99 atoms): 1,087 to 2,266 s each on 16 vCPUs (AMD EPYC, Intel Xeon).", "HSE06 levels in VASP, 4 runs (97 to 99 atoms): 267 to 343 s each on 16 vCPUs (AMD EPYC, Intel Xeon).", "r²SCAN optical spectrum in VASP, 4 runs (97 to 99 atoms): 847 to 1,035 s each on 16 vCPUs (AMD EPYC, Intel Xeon)."]}